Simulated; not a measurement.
{"material": "Ni₂Al₃", "family": "compounds of solder joints and wire bonds", "design": {"compound": "Ni2Al3", "pad": "Ni", "solder": "Al"}, "formula": "Ni2Al3", "started_from": "a structure of the plain compound from a list of calculated crystals, which a learned potential may have relaxed", "space_group_of_that_start": "P-3m1", "method": "r²SCAN, at 0 K, with the cell and atoms relaxed and without spin–orbit coupling", "check_against_measurements": {"summary": "For plain compounds the change of volume passed its check against diffraction, where differences between two missed by 1.6 percentage points (root mean square, 106 crystals), or 2.1 for those of Fe and Co (19). Differences in the heat missed calorimetry's by 11 kJ for each mole of atoms on 44 crystals, and by 9 on 8 of Fe and Co. Young's modulus was compared with measurements on 15, one of them calculated in another structure, while Fe₃Al, tried later, gave no value. The energy above rivals is unchecked.", "properties": {"change of volume": {"bar": "met", "least_change_taken_as_resolved": "2.2 percentage points"}, "heat of reaction": {"bar": "missed, with an error in a change of 11 kJ for each mole of atoms, against a bar of 8 and 27 for predicting no change", "least_change_taken_as_resolved": "11.1 kJ/mol of atoms"}, "Young's modulus": {"bar": "missed, with an error in a ratio of a factor of 1.33, against a bar of 1.22 and 1.58 for predicting no change", "least_change_taken_as_resolved": "34%"}}}, "warnings": "The compound is in the lowest of the ordered structures that were tried, which isn't always the one that is known, and it may form only when hot or under pressure. Most measured compounds of Cu, Ni, Fe and Co give out more heat than is calculated, so a positive heat needn't mean that one doesn't form. The rivals are the elements and a list of binary compounds, calculated in the same way, with no solid solutions or ternary compounds. Phonons aren't tested.", "volume_change_on_forming_from_the_solid_elements_percent": -1.73, "heat_of_formation_kJ_per_mole_of_atoms": -61.86, "energy_above_its_rivals_kJ_per_mole_of_atoms": -2.49, "rivals_lowest_mixture_by_shares_of_the_atoms": {"Ni3Al4": 0.84, "NiAl3": 0.16}, "largest_move_of_an_atom_on_relaxing_angstrom": 0.0, "largest_strain_of_the_cells_shape_percent": 0.1, "passes_the_test_of_stability": true, "test_of_stability": "On relaxing, no atom moves by over 0.6 Å and the cell's shape strains by at most 12%. The crystal also lies at most 5 kJ for each mole of atoms above its rivals, or, if the compound without additives already lies above its own rivals, at most 5 kJ more than that.", "volume_cubic_angstrom_per_atom": 13.516, "density_g_per_cm3": 4.873, "structure_before_relaxing": {"cell_angstrom": [[4.0317, 0.0, 0.0], [-2.0158, 3.4915, 0.0], [0.0, 0.0, 4.9056]], "symbols": ["Al", "Al", "Al", "Ni", "Ni"], "fractional_positions": [[0.0, 0.0, 0.0], [0.33333, 0.66667, 0.64736], [0.66667, 0.33333, 0.35264], [0.33333, 0.66667, 0.14628], [0.66667, 0.33333, 0.85372]]}, "structure_after_relaxing": {"cell_angstrom": [[4.0047, -0.0, 0.0], [-2.0024, 3.4682, -0.0], [0.0, 0.0, 4.8658]], "symbols": ["Al", "Al", "Al", "Ni", "Ni"], "fractional_positions": [[0.0, 0.0, 0.0], [0.33333, 0.66667, 0.64834], [0.66667, 0.33333, 0.35166], [0.33333, 0.66667, 0.14624], [0.66667, 0.33333, 0.85376]]}, "hill_moduli_GPa": {"young": 244.4, "bulk": 145.4, "shear": 100.2}, "elastic_constants_in_the_relaxed_structures_axes_GPa": [[270.5, 86.9, 70.1, -0.7, -0.0, -0.0], [86.9, 270.5, 70.1, 0.7, -0.0, -0.0], [70.1, 70.1, 314.2, -0.0, -0.0, -0.0], [-0.7, 0.7, -0.0, 101.0, -0.0, -0.0], [-0.0, -0.0, -0.0, -0.0, 101.0, -0.7], [-0.0, -0.0, -0.0, -0.0, -0.7, 91.8]], "elasticity": "Voigt order xx, yy, zz, yz, xz, xy, with engineering shears, from stresses under strains of about 1% with the atoms relaxed. The moduli are Hill's means for random grains.", "run_times": ["r²SCAN relaxation of the cell, 2 runs (5 atoms): 74 to 113 s each on 4 vCPUs (Intel Xeon).", "r²SCAN relaxation in a strained cell, 4 runs (5 atoms): 47 to 129 s each on 16 vCPUs (AMD EPYC, Intel Xeon).", "r²SCAN relaxation in a strained cell, 2 runs (5 atoms): 140 to 169 s each on 4 vCPUs (Intel Xeon).", "r²SCAN bands in the DFT code (5 atoms): 13 s on 16 vCPUs (Intel Xeon)."]}